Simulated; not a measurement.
{"formula": "Ti4CuZn3", "space_group": "P4/mmm", "property": "Bader charges", "method": {"name": "r²SCAN, with Bader's analysis of the density", "program": "our DFT code", "known_error": "In our tests on over 100 crystals, our DFT code's and VASP's mean charges of an element differed by 0.01 e in the median, and by about 0.3 e at most, in perchlorates, where our DFT code's match a calculation with all the electrons."}, "notes": ["A Bader charge is not an oxidation state: in a salt it's usually smaller, and in an alloy it also counts how the atoms share the space.", "Our own script averages the atoms' charges, and gives any maximum of the density on a bond between two like atoms of a non-metal or metalloid to those atoms.", "Electrons between the atoms, as in an electride, count as an atom's unless the density has a maximum there.", "The remaining notes are on the crystal's structure and ground state.", "r²SCAN can give a metal moments that are too large, or that the real one lacks, and can choose the wrong order."], "caution": "The crystal's structure or ground state is in some doubt; see the notes after the results.", "structure": {"cell": {"a": 3.967, "c": 7.665}, "sites": [["Ti", "4i", 0, 0.5, 0.2463], ["Cu", "1a", 0, 0, 0], ["Zn", "1b", 0, 0, 0.5], ["Zn", "1c", 0.5, 0.5, 0], ["Zn", "1d", 0.5, 0.5, 0.5]], "relaxed_in": "r²SCAN", "starting_structure": "a calculated one from the Alexandria database"}, "values": {"mean_charges_e": {"Ti": 1.04, "Cu": -1.17, "Zn": -0.99}, "mean_basin_volumes_Å3": {"Ti": 12.0, "Cu": 18.0, "Zn": 18.2}}, "ground_state": {"method": "r²SCAN", "program": "our DFT code", "energy_above_hull_meV_per_atom": 20, "magnetic_order": "antiferromagnetic", "kind_of_order_is_decided_in_this_method": false}, "notes_on_the_results": {"notes": ["The remaining notes are on the crystal's structure and ground state.", "The crystal's relaxation moved far from the starting structure.", "The magnetic order is undecided, since the lowest states are too close to rank with confidence."]}, "run_times": {"this_property": ["Our DFT code, r²SCAN single point with Bader charges (8 atoms, 810 k-points, spin-polarised): 1.9 min on 4 vCPUs (AMD EPYC)."]}}